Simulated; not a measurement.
{"formula": "Cd2OS", "space_group": "Cm", "property": "band gap", "method": {"name": "HSE06, without phonons or spin–orbit coupling, but for the values that name the coupling", "program": "dft", "known_error": "In our tests on 150 semiconductors to which it gave 1 to 4 eV, HSE06 missed the measured gap by 0.3 eV on average, and was up to about 1 eV too narrow in ionic ones."}, "caution": "The crystal's structure or ground state is in some doubt; see the notes after the results.", "structure": {"cell": {"a": 12.881, "b": 3.899, "c": 6.564, "beta": 102.65}, "sites": [["Cd", "2a", 0, 0, 0], ["Cd", "2a", 0.2127, 0, 0.697], ["Cd", "2a", 0.4479, 0, 0.4121], ["Cd", "2a", 0.7349, 0, 0.1439], ["O", "2a", 0.1714, 0, 0.003], ["O", "2a", 0.9079, 0, 0.2484], ["S", "2a", 0.4148, 0, 0.7768], ["S", "2a", 0.6493, 0, 0.4601]], "relaxed_in": "r²SCAN", "starting_structure": "a calculated one from the Alexandria database"}, "values": {"band_gap_eV": 1.19, "gap_type": "direct", "valence_top_at": "Γ", "conduction_bottom_at": "Γ", "least_direct_gap_eV": 1.19, "band_gap_with_spin_orbit_eV": 1.19}, "ground_state": {"method": "r²SCAN", "program": "dft", "energy_above_hull_meV_per_atom": 82, "band_gap_eV": 0.56, "magnetic_order": "none"}, "notes_on_the_results": {"notes": ["Spin–orbit coupling doesn't change the gap in r²SCAN on this structure, and so is taken not to change HSE06's.", "The remaining notes are on the crystal's structure and ground state.", "Another structure of this formula, one from Alexandria in space group I-42d, lies 10 meV per atom below the crystal."]}, "run_times": {"this_property": ["HSE06 single point with band energies (8 atoms, 96 k-points, bands at 2 k-points): 30 s on 16 vCPUs (AMD EPYC).", "r²SCAN+SOC single point with band energies (8 atoms, 96 k-points, with a search for the band edges over many further k-points): 25 s on 16 vCPUs (AMD EPYC).", "Together these used 15 vCPU-minutes.", "Of these, the runs added for a study of the band edges with spin–orbit coupling (methods run: r²SCAN+SOC) used 6.7 vCPU-minutes.", "A calculation may also rest on runs that weren't added for it."]}}